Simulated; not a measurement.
{"formula": "Cu2MgSnSe4", "space_group": "I-42m", "property": "refractive index and optical absorption", "method": {"name": "r²SCAN by independent particles, moved to HSE06's gap, without excitons, local fields, phonons or spin–orbit coupling", "program": "dft", "known_error": "In our tests on 54 crystals with direct gaps over 1.2 eV, it missed the refractive index measured below the gap by 3% on average, while Abbe numbers were about a quarter too high, and absorption near the edge was often only half the measured."}, "notes": ["The onsets share the error of HSE06's gap. In our tests on 80 compounds of Cu or Ag, HSE06 missed the measured gap by 0.35 eV on average, and was usually too narrow.", "The remaining notes are on the crystal's structure and ground state.", "r²SCAN puts Cu's and Ag's filled d levels too high, so such a compound's gap is typically 0.6 to 1.1 eV too narrow, and can close."], "caution": "Some of these results are doubtful; see the notes after them.", "structure": {"cell": {"a": 5.799, "c": 11.425}, "sites": [["Cu", "4d", 0, 0.5, 0.25], ["Mg", "2a", 0, 0, 0], ["Sn", "2b", 0, 0, 0.5], ["Se", "8i", 0.2505, 0.2505, 0.1373]], "relaxed_in": "r²SCAN", "starting_structure": "a calculated one from the Open Quantum Materials Database"}, "values": {"refractive_index_at_long_wavelengths": 2.93, "electronic_permittivity": 8.59, "refractive_index_at_589_nm": 3.14, "refractive_index_at_589_nm_by_polarisation": {"across c": 3.0, "along c": 3.44}, "birefringence_at_long_wavelengths": 0.169, "birefringence_at_589_nm": 0.444, "abbe_number": null, "onset_of_direct_absorption_at_1_per_μm_eV": 0.97, "onset_above_band_gap_eV": 0.02, "onset_of_direct_absorption_at_10_per_μm_eV": 1.85, "direct_absorption_at_589_nm_per_μm": 22, "efficiency_of_an_ideal_solar_cell_0.5_μm_thick_by_direct_absorption_percent": 30.3}, "ground_state": {"method": "r²SCAN", "program": "dft", "energy_above_hull_meV_per_atom": 20, "magnetic_order": "none"}, "notes_on_the_results": {"notes": ["Every transition is moved up by 0.73 eV, which makes the least direct gap 0.96 eV, as in HSE06. That is also its band gap.", "The transition across r²SCAN's least direct gap, at Γ, is allowed: its Kane energy 2|p|²/m is 2.32 eV, as a mean over polarisations (3.5 across c and 0.00 along c). That is summed over the 2 transitions within about 0.03 eV of the lowest. Another strong transition lies only 0.06 eV higher, and isn't counted.", "The polarisations' onsets lie close together: their spread, from where one reaches 1 per μm to where all do, is 0.05 eV.", "Up to 8 eV, the mean ε₂, smoothed, has peaks of 6.0 at 2.3 eV, 4.9 at 3.1 eV, 9.6 at 4.7 eV and 10 at 7.2 eV.", "Light of 589 nm lies above the direct gap, so the index there is the real part of a complex one, which we haven't tested and which can change fast with the wavelength. The mean index doesn't rise from 656 nm to 486, where it is 3.22 and 2.52, so it has no Abbe number.", "Sunlight (AM1.5G) offers 50.6 mA/cm² above the band gap of 0.96 eV, of which a film 500 nm thick on a mirror, with no reflection at its front, absorbs 49.4. With only the radiative loss of a perfect absorber with that gap, a film's efficiency would be 30.3%. That is as uncertain as the absorption near the edge.", "The shift exceeds the gap that it corrects, so the strength of the absorption near the edge is uncertain.", "Spin–orbit coupling, which is left out, narrows the least direct gap by 0.08 eV, and may move the onsets by as much."]}, "run_times": {"this_property": ["HSE06 single point with band energies, 2 runs (8 atoms, 75 k-points): 27 s (bands at 2 k-points) and 36 s (bands at 3 k-points) on 16 vCPUs (AMD EPYC).", "HSE06 single point (8 atoms, 75 k-points): 39 s on 16 vCPUs (AMD EPYC).", "r²SCAN single point with independent-particle optics, 2 runs (8 atoms, 200 k-points): 27 s (1 k-point for the optics, 11 empty bands) and 5.2 min (36 empty bands) on 4 vCPUs (AMD EPYC).", "Together these used 50 vCPU-minutes."]}}